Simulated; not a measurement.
{"formula": "Mg2Au5Ga", "space_group": "Pbam", "property": "Mössbauer parameters", "of": {"nucleus": "197Au"}, "method": {"name": "r²SCAN", "program": "dft", "known_error": "Those of linear gold(I) were 11 to 38% too small, and those of square-planar gold(III) up to 1.9 mm/s off, most of all where the measured one is near zero."}, "notes": ["Spin–orbit coupling is left out, which can move the gradients at and beside Au. In our tests it moved some heavy elements' by next to nothing, and Bi's in Bi₂Se₃ by over half."], "caution": "Some of these results are doubtful; see the notes after them.", "structure": {"cell": {"a": 5.655, "b": 11.201, "c": 4.326}, "sites": [["Mg", "4g", 0.1818, 0.1411, 0], ["Au", "2b", 0, 0, 0.5], ["Au", "4g", 0.1887, 0.396, 0], ["Au", "4h", 0.0616, 0.7418, 0.5], ["Ga", "2d", 0, 0.5, 0.5]], "relaxed_in": "r²SCAN", "starting_structure": "a calculated one from the Alexandria database"}, "values": {"sites": {"Au1": {"isomer_shift_mm_per_s": null, "quadrupole_splitting_mm_per_s": 1.1, "Vzz_1e21_V_per_m2": 9.89, "asymmetry": 0.55, "Vzz_axis": "at 31° to its shortest bond (to Ga)"}, "Au2": {"isomer_shift_mm_per_s": null, "quadrupole_splitting_mm_per_s": 0.59, "Vzz_1e21_V_per_m2": 5.24, "asymmetry": 0.59, "Vzz_axis": "at 54° to its shortest bond (to Ga)"}, "Au3": {"isomer_shift_mm_per_s": null, "quadrupole_splitting_mm_per_s": -1.01, "Vzz_1e21_V_per_m2": -9.33, "asymmetry": 0.32, "Vzz_axis": "along a (towards a neighbouring Au)"}}}, "ground_state": {"method": "r²SCAN", "program": "dft", "energy_above_hull_meV_per_atom": 34, "magnetic_order": "none"}, "notes_on_the_results": {"notes": ["The parameters are for atoms at rest. Velocities are for the γ ray of 77.3 keV. The splitting has the sign of eQVzz, for the ground level's tabulated quadrupole moment Q of +547 mb (Stone, IAEA, INDC(NDS)-0833, 2021). A site's number counts its element's sites in the structure's order.", "At Au1 the isomer shift comes out as +2.18 mm/s.", "At Au1, a coarser mesh of k-points changes the quadrupole splitting by 0.06 mm/s.", "At Au2 the isomer shift comes out as +2.33 mm/s.", "At Au2, a coarser mesh of k-points changes the quadrupole splitting by 0.05 mm/s.", "At Au3 the isomer shift comes out as +1.81 mm/s.", "At Au3, a coarser mesh of k-points changes the quadrupole splitting by 0.06 mm/s.", "By Löwdin's projections in the DFT code, Au1's d orbitals hold 9.75 electrons, and dxy + dx²−y² − (dxz + dyz)/2 − dz² is +0.02, with z along the axis of Vzz; Au2's d orbitals hold 9.74 electrons, and dxy + dx²−y² − (dxz + dyz)/2 − dz² is 0.00, with z along the axis of Vzz; Au3's d orbitals hold 9.76 electrons, and dxy + dx²−y² − (dxz + dyz)/2 − dz² is 0.00, with z along the axis of Vzz. These counts move charge from anions to cations, so they compare only between sites with like neighbours, and to about 0.03 electron. A positive imbalance makes Vzz more positive, but uneven p orbitals, which aren't counted, often outweigh it.", "The isomer shift is against a source in Pt, from the density at the nucleus by a straight line that is fitted to the measured shifts of 12 sites. It misses those by nearly a fifth of their range, so the shift isn't given as a value."]}, "run_times": {"this_property": ["r²SCAN single point with electric field gradients (16 atoms, 640 k-points): 1.7 min on 4 vCPUs (Intel Xeon).", "r²SCAN single point with electric field gradients on a coarser k-mesh as a check (16 atoms, 336 k-points): 66 s on 4 vCPUs (Intel Xeon).", "r²SCAN single point (16 atoms, 288 k-points): 22 s on 16 vCPUs (Intel Xeon).", "Together these used 17 vCPU-minutes."]}}